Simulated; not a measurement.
{"formula": "BiF3", "space_group": "Imm2", "property": "band gap", "method": {"name": "HSE06, without phonons or spin–orbit coupling, but for the values that name the coupling", "program": "dft", "known_error": "In our tests on 56 compounds of Tl, Pb or Bi, HSE06 without spin–orbit coupling missed the measured gap by 0.5 eV on average, and was usually too wide."}, "notes": ["HSE06's band edges were sought on its k-mesh, at points where the ground state's bands lie at or near their edges, and where its own levels pointed to a narrower gap. So a place that symmetry doesn't fix is usually taken from those bands, and is only rough.", "The change that spin–orbit coupling makes to the gap is from HSE06 made self-consistent with it.", "In our tests on 16 gaps under 4 eV, HSE06 with the coupling was 0.2 eV narrower than measured on average, and it can be 1 eV narrower in an ionic crystal.", "Coordinates of k are in the reciprocal axes of the conventional cell."], "caution": "The crystal's structure or ground state is in some doubt; see the notes after the results.", "structure": {"cell": {"a": 3.85, "b": 6.178, "c": 4.711}, "sites": [["Bi", "2a", 0, 0, 0], ["F", "2b", 0, 0.5, 0.2485], ["F", "4d", 0, 0.2734, 0.7073]], "relaxed_in": "r²SCAN+rVV10", "starting_structure": "a calculated one from the Alexandria database"}, "values": {"band_gap_eV": 6.58, "gap_type": "indirect", "valence_top_at": "zone-boundary point k = (0.5, 0.5, 0.5)", "conduction_bottom_at": "zone-boundary point k = (0, 0.5, 0.5)", "least_direct_gap_eV": 7.05, "least_direct_gap_at": "near k = (0, 0.83, 0)", "band_gap_with_spin_orbit_eV": 5.61, "least_direct_gap_with_spin_orbit_eV": 5.79}, "ground_state": {"method": "r²SCAN+rVV10", "program": "dft", "energy_above_hull_meV_per_atom": 55, "band_gap_eV": 5.52, "band_gap_with_spin_orbit_eV": 4.61, "magnetic_order": "none"}, "notes_on_the_results": {"notes": ["The remaining notes are on the crystal's structure and ground state.", "The crystal lies 55 meV per atom above another structure of this formula, one from the Materials Project in space group Pnma."]}, "run_times": {"this_property": ["HSE06 single point with band energies, 2 runs (4 atoms): 4 s (75 k-points, bands at 3 k-points) and 7 s (108 k-points, bands at 5 k-points) on 16 vCPUs.", "HSE06+SOC single point with band energies (4 atoms, 75 k-points, bands at 3 k-points): 19 s on 16 vCPUs (Intel Xeon).", "Together these used 8.0 vCPU-minutes."]}}